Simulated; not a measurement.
{"formula": "Ca2TaWN5", "space_group": "Cmc2_1", "property": "band gap under pressure", "method": {"name": "r²SCAN, from cells of slightly less and more volume with the shape and atoms relaxed, at 0 K", "program": "dft", "known_error": "In our tests of r²SCAN on nine mostly stiff crystals without moments, the gap's dE/d ln V was on average 1.0 eV from the measured one and its dE/dP 7 meV per GPa, though a soft crystal's error per GPa can be many times that."}, "notes": ["The slopes leave out spin–orbit coupling, which can change them.", "The remaining notes are on the crystal's structure and ground state.", "The gap in r²SCAN is typically 20 to 30% too narrow, by our tests."], "structure": {"cell": {"a": 3.286, "b": 13.36, "c": 10.987}, "sites": [["Ca", "4a", 0, 0.0917, 0], ["Ca", "4a", 0, 0.1481, 0.3468], ["Ta", "4a", 0, 0.2284, 0.6222], ["W", "4a", 0, 0.4517, 0.2266], ["N", "4a", 0, 0.0478, 0.6367], ["N", "4a", 0, 0.2754, 0.0108], ["N", "4a", 0, 0.3138, 0.2584], ["N", "4a", 0, 0.3655, 0.6622], ["N", "4a", 0, 0.4941, 0.8765]], "relaxed_in": "r²SCAN", "starting_structure": "a calculated one from the Alexandria database"}, "values": {"gap_slope_with_pressure_meV_per_GPa": -214, "gap_slope_with_log_volume_eV": 11.2, "least_direct_gap_slope_with_log_volume_eV": 11.8, "hydrostatic_bulk_modulus_GPa": 52.2}, "ground_state": {"method": "r²SCAN", "program": "dft", "energy_above_hull_meV_per_atom": 62, "band_gap_eV": 1.92, "band_gap_with_spin_orbit_eV": 1.9, "magnetic_order": "none"}, "notes_on_the_results": {"notes": ["With 0.5% less and more volume (steps of 0.005 in ln V), and the shape and atoms relaxed, the pressure changes by +0.265 and −0.257 GPa, which is a bulk modulus of 52.2 GPa. Each 1% of volume changes a by 0.12%, b by 0.88% and c by −0.01%.", "The r²SCAN gap changes by −56.7 meV when squeezed and by +55.0 meV when stretched, so dE/d ln V is 11.17 eV and dE/dP is −213.9 meV per GPa.", "The least direct gap changes by −59.9 meV when squeezed and by +57.9 meV when stretched, so its dE/d ln V is 11.79 eV and its dE/dP is −225.8 meV per GPa.", "The usual steps of 2%, with a looser tolerance on the forces, were set aside, since their modulus differed from that of a first calculation of the elastic constants. The cause may be numerical, but these results may also hold only for small changes of volume.", "The three cells that give the values were all relaxed in the DFT code. The run times, inputs and messages also cover those of the larger steps."]}, "run_times": {"this_property": ["r²SCAN relaxation in a fixed cell, 8 runs (18 atoms, 180 k-points): from 34 s (5 steps) to 62 s (7 steps) on 16 vCPUs (Intel Xeon), summing to 6.5 min.", "r²SCAN single point with band energies, 3 runs (18 atoms, bands at 33 k-points): from 45 s (48 k-points) to 47 s (81 k-points) on 4 vCPUs (Intel Xeon), summing to 2.3 min.", "r²SCAN relaxation in a fixed cell, 3 runs (18 atoms, 180 k-points): from 2.1 min to 3.0 min (both of those: 4 steps) on 4 vCPUs (Intel Xeon), summing to 7.7 min.", "r²SCAN single point with band energies, 3 runs (18 atoms, 81 k-points, bands at 33 k-points): 28 to 33 s each on 4 vCPUs (Intel Xeon), summing to 89 s.", "Together these used 2.5 vCPU-hours."]}}